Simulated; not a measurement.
{"formula": "CrRe2Se4", "space_group": "P1", "property": "electric field gradients and quadrupole couplings", "method": {"name": "r²SCAN", "program": "dft", "known_error": "In our tests on 74 crystals, none a known magnet or with a U, 83 quadrupole couplings lay typically 10% from the measured ones, but small ones can be far off, and in four salts with nearly degenerate d orbitals Fe's Mössbauer splittings were mostly 1.6 to 3 times too large."}, "notes": ["The gradients are for atoms at rest. Vzz is the tensor's principal value of largest size. A coupling is the size of eQVzz/h, for the isotope's tabulated quadrupole moment Q (Stone, IAEA, INDC(NDS)-0833, 2021). A site's number counts its element's sites in the structure's order. The gradients are calculated with harder PAW data than usual, which can change the gradients at elements other than Re by about a tenth.", "Spin–orbit coupling is left out, which can move the gradients at and beside Re. In our tests it moved some heavy elements' by next to nothing, and Bi's in Bi₂Se₃ by over half.", "The gradients are those of the magnetic state, whose order, uneven filling of the orbitals or slight distortion can give a site a gradient or an asymmetry that the structure's symmetry forbids. Where it makes a site's atoms differ, the largest is given. An NQR line leaves out the hyperfine field of that order, which would split it.", "The remaining notes are on the crystal's structure and ground state.", "With spin–orbit coupling a gap in r²SCAN is usually too narrow, so it needn't be nearer the real one than the gap without.", "r²SCAN can choose the wrong magnetic order, or give one to a crystal that really has none."], "caution": "The crystal's structure or ground state is in some doubt; see the notes after the results.", "values": {"sites": {"Cr1": {"Vzz_1e21_V_per_m2": -2.86, "asymmetry": 0.21, "isotope": "53Cr", "quadrupole_coupling_size_MHz": 10.4, "highest_NQR_line_MHz": 5.22}, "Cr2": {"Vzz_1e21_V_per_m2": -3.15, "asymmetry": 0.61, "isotope": "53Cr", "quadrupole_coupling_size_MHz": 11.4, "highest_NQR_line_MHz": 6.06}, "Re1": {"Vzz_1e21_V_per_m2": -4.61, "asymmetry": 0.58, "Vzz_axis": "towards a neighbouring Se", "isotope": "187Re", "quadrupole_coupling_size_MHz": 216, "highest_NQR_line_MHz": 61.3}, "Re2": {"Vzz_1e21_V_per_m2": -7.02, "asymmetry": 0.59, "Vzz_axis": "towards a neighbouring Se", "isotope": "187Re", "quadrupole_coupling_size_MHz": 329, "highest_NQR_line_MHz": 93.2}, "Re3": {"Vzz_1e21_V_per_m2": -9.07, "asymmetry": 0.63, "Vzz_axis": "towards a neighbouring Se", "isotope": "187Re", "quadrupole_coupling_size_MHz": 425, "highest_NQR_line_MHz": 120}, "Re4": {"Vzz_1e21_V_per_m2": -13.1, "asymmetry": 0.48, "Vzz_axis": "towards a neighbouring Se", "isotope": "187Re", "quadrupole_coupling_size_MHz": 612, "highest_NQR_line_MHz": 176}, "Se1": {"Vzz_1e21_V_per_m2": -9.57, "asymmetry": 0.53}, "Se2": {"Vzz_1e21_V_per_m2": 9.58, "asymmetry": 0.79}, "Se3": {"Vzz_1e21_V_per_m2": 3.75, "asymmetry": 0.31}, "Se4": {"Vzz_1e21_V_per_m2": -11.4, "asymmetry": 0.6}, "Se5": {"Vzz_1e21_V_per_m2": -11.3, "asymmetry": 0.57}, "Se6": {"Vzz_1e21_V_per_m2": -3.56, "asymmetry": 0.63}, "Se7": {"Vzz_1e21_V_per_m2": -8.13, "asymmetry": 0.75}, "Se8": {"Vzz_1e21_V_per_m2": 10.4, "asymmetry": 0.34}}}, "structure": {"cell": {"a": 6.615, "b": 6.649, "c": 6.66, "alpha": 93.8, "beta": 93.64, "gamma": 93.69}, "sites": [["Cr", "1a", 0, 0, 0], ["Cr", "1a", 0.138, 0.1752, 0.6868], ["Re", "1a", 0.0414, 0.3475, 0.2095], ["Re", "1a", 0.1786, 0.521, 0.9008], ["Re", "1a", 0.3496, 0.211, 0.036], ["Re", "1a", 0.8307, 0.305, 0.8611], ["Se", "1a", 0.2059, 0.0336, 0.3233], ["Se", "1a", 0.3082, 0.8878, 0.8202], ["Se", "1a", 0.3785, 0.5486, 0.2361], ["Se", "1a", 0.4644, 0.3779, 0.7178], ["Se", "1a", 0.7132, 0.1296, 0.175], ["Se", "1a", 0.8147, 0.9742, 0.6698], ["Se", "1a", 0.8624, 0.6394, 0.0724], ["Se", "1a", 0.9634, 0.4875, 0.5726]], "relaxed_in": "r²SCAN", "starting_structure": "a guess, made by putting other elements into another crystal's structure, and relaxing or resizing it with learned potentials"}, "ground_state": {"method": "r²SCAN", "program": "dft", "energy_above_hull_meV_per_atom": 66, "magnetic_order": "ferrimagnetic"}, "notes_on_the_results": {"notes": ["By Löwdin's projections, Re2's d orbitals hold 5.92 electrons, and dxy + dx²−y² − (dxz + dyz)/2 − dz² is −0.05, with z along the axis of Vzz; Re3's d orbitals hold 5.94 electrons, and dxy + dx²−y² − (dxz + dyz)/2 − dz² is −0.03, with z along the axis of Vzz; Re4's d orbitals hold 5.94 electrons, and dxy + dx²−y² − (dxz + dyz)/2 − dz² is −0.05, with z along the axis of Vzz. These counts move charge from anions to cations, so they compare only between sites with like neighbours, and to about 0.03 electron. A positive imbalance makes Vzz more positive, but uneven p orbitals, which aren't counted, often outweigh it.", "The remaining notes are on the crystal's structure and ground state.", "Its opposed Cr moments are equal, as in an antiferromagnet, and it counts as ferrimagnetic only because no symmetry relates their sites.", "Without a U, the gap in r²SCAN of a compound with moments on an open d shell can be several times too narrow."]}, "run_times": {"this_property": ["r²SCAN single point with electric field gradients (14 atoms, 128 k-points, spin-polarised, 800 eV cutoff): 6.7 min on 16 vCPUs (Intel Xeon).", "r²SCAN single point (14 atoms, 128 k-points, spin-polarised): 3.2 min on 16 vCPUs (Intel Xeon).", "Together these used 2.6 vCPU-hours."]}}